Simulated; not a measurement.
{"formula": "SrCaMgAs2", "space_group": "Cmc2_1", "property": "refractive index and optical absorption", "method": {"name": "r²SCAN+rVV10 by independent particles, moved to HSE06's gap, without excitons, local fields, phonons or spin–orbit coupling", "program": "dft", "known_error": "In our tests on 54 crystals with direct gaps over 1.2 eV, it missed the refractive index measured below the gap by 3% on average, while Abbe numbers were about a quarter too high, and absorption near the edge was often only half the measured."}, "notes": ["The onsets share the error of HSE06's gap. In our tests on 150 semiconductors to which it gave 1 to 4 eV, HSE06 missed the measured gap by 0.3 eV on average, and was up to about 1 eV too narrow in ionic ones.", "Coordinates of k are in the reciprocal axes of the conventional cell.", "The remaining notes are on the crystal's structure and ground state.", "The gap in r²SCAN+rVV10 is typically 20 to 30% too narrow, by our tests."], "caution": "Some of these results are doubtful; see the notes after them.", "structure": {"cell": {"a": 4.376, "b": 16.999, "c": 7.066}, "sites": [["Sr", "4a", 0, 0.1994, 0], ["Ca", "4a", 0, 0.0282, 0.309], ["Mg", "4a", 0, 0.404, 0.1455], ["As", "4a", 0, 0.1695, 0.5476], ["As", "4a", 0, 0.4419, 0.519]], "relaxed_in": "r²SCAN+rVV10", "starting_structure": "a calculated one, made by putting other elements into a structure from the Materials Project or the Crystallography Open Database and relaxing it with the learned potential PET-OMat"}, "values": {"refractive_index_at_long_wavelengths": 2.78, "electronic_permittivity": 7.73, "refractive_index_at_589_nm": 3.23, "refractive_index_at_589_nm_by_polarisation": {"along a": 3.23, "along b": 3.23, "along c": 3.22}, "birefringence_at_long_wavelengths": 0.026, "birefringence_at_589_nm": 0.016, "abbe_number": null, "onset_of_direct_absorption_at_1_per_μm_eV": 2.1, "onset_above_band_gap_eV": 0.57, "onset_of_direct_absorption_at_10_per_μm_eV": 2.75, "direct_absorption_at_589_nm_per_μm": 1.0, "efficiency_of_an_ideal_solar_cell_0.5_μm_thick_by_direct_absorption_percent": 16.2}, "ground_state": {"method": "r²SCAN+rVV10", "program": "dft", "energy_above_hull_meV_per_atom": 0, "magnetic_order": "none"}, "notes_on_the_results": {"notes": ["Every transition is moved up by 0.28 eV, which makes the least direct gap 1.84 eV, as in HSE06. The band gap in HSE06 is 1.53 eV, and without phonons nothing is absorbed between the two.", "The transition across r²SCAN+rVV10's least direct gap, at a point near k = (0, 0.6, 0), is weak: its Kane energy 2|p|²/m is 0.25 eV, as a mean over polarisations (0.00 along a, 0.07 along b and 0.69 along c). The first transition at that point whose mean Kane energy is 1 eV or more lies 0.89 eV higher.", "Some polarisation reaches 1 per μm at 1.87 eV, and at 2.16 eV all of them do, a spread of 0.29 eV. By axis, it is first reached at 2.16 eV along a, 2.16 eV along b and 1.87 eV along c.", "Up to 9 eV, the mean ε₂, smoothed, has a peak of 13 at 4.3 eV.", "Light of 589 nm lies above the direct gap, so the index there is the real part of a complex one, which we haven't tested and which can change fast with the wavelength. The mean index rises by 0.4172 from 656 to 486 nm, for an Abbe number of 5.3, which doesn't count, since the crystal absorbs at or near those wavelengths.", "Sunlight (AM1.5G) offers 27.8 mA/cm² above the band gap of 1.53 eV, of which a film 500 nm thick on a mirror, with no reflection at its front, absorbs 14.5 by direct transitions. With only the radiative loss of a perfect absorber with that gap, a film's efficiency would be 16.2%. With so indirect a gap a real film also absorbs with a phonon's help, as silicon does, and could be far more efficient."]}, "run_times": {"this_property": ["HSE06 single point with band energies (10 atoms, 72 k-points, bands at 3 k-points): 46 s on 16 vCPUs (AMD EPYC).", "r²SCAN+rVV10 single point with independent-particle optics, 2 runs (10 atoms, 60 k-points): 34 s (1 k-point for the optics, 39 empty bands) and 5.6 min (68 empty bands) on 4 vCPUs (AMD EPYC).", "Together these used 37 vCPU-minutes."]}}